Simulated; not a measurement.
{"formula": "AgGaO2", "space_group": "R-3m", "property": "relaxed structure and ground state", "method": {"name": "RPBE", "program": "dft", "in_general": "The crystal is relaxed with density functional theory in a plane-wave PAW code, using RPBE, a GGA functional, with spin. DFT starts from a learned potential's guess (PET-MAD or PET-OMat) where that lies near the starting structure, and from the starting structure too where the guess goes far. A few collinear magnetic orders are tried wherever a moment survives, and the relaxation keeps the starting symmetry unless such an order lowers it. All this is at 0 K, for perfectly ordered crystals, without zero-point energy, spin–orbit coupling, a Hubbard U or long-range dispersion forces."}, "values": {"volume_Å3_per_atom": 12.9, "density_g_per_cm3": 6.74, "formation_energy_eV_per_atom": -1.089, "band_gap_eV": 0.51, "least_direct_gap_eV": 1.55, "magnetic_order": "none"}, "structure": {"cell": {"a": 3.07, "c": 18.973}, "sites": [["Ag", "3a", 0, 0, 0], ["Ga", "3b", 0, 0, 0.5], ["O", "6c", 0, 0, 0.1131]], "relaxed_in": "RPBE", "starting_structure": "a calculated one from the Open Quantum Materials Database", "before_relaxation": {"space_group": "R-3m", "cell": {"a": 2.991, "c": 18.741}, "sites": [["Ag", "3a", 0, 0, 0], ["Ga", "3b", 0, 0, 0.5], ["O", "6c", 0, 0, 0.1125]]}}, "notes_on_the_results": {"notes": ["Relaxed AgGaO₂: space group R-3m, 4 atoms in the primitive cell, 12.90 Å³ per atom, 6.74 g/cm³", "Neighbours: Ag has 2 O at 2.15 Å (180° apart) and 6 Ag at 3.07 Å. Ga has 6 O at 2.04 Å [GaO₆ octahedron, angles 83 to 97°]. O has 3 Ga at 2.04 Å and 1 Ag at 2.15 Å. The shortest Ga–Ga distance is 3.07 Å and Ag–Ga 3.63 Å.", "Formation energy: −1.089 eV per atom, from fcc Ag (space group Fm-3m), α-Ga (space group Cmce) and O₂ molecules.", "Magnetism: no moments. No lower state came from starting with parallel or opposed spins.", "Band gap (RPBE): 0.51 eV, indirect, from the zone-boundary point k = (0, 0.5, 1) to Γ. The least direct gap is 1.55 eV, at Γ. Here k is in the reciprocal axes of the conventional cell."]}, "run_times": {"this_calculation": ["RPBE single point, 4 runs: from 5 s (4 atoms, 256 k-points, light settings) to 8 s (8 atoms, 128 k-points, spin-polarised, light settings) on 4 vCPUs (Intel Xeon), summing to 26 s.", "RPBE relaxation (4 atoms, 400 k-points, 6 steps): 8 s on 4 vCPUs (Intel Xeon).", "RPBE single point with band energies, 2 runs (4 atoms, 400 k-points): 5 s (bands at 14 k-points) and 8 s (bands at 267 k-points) on 4 vCPUs (Intel Xeon).", "Together these used 3.1 vCPU-minutes."]}}